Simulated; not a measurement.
{"formula": "Sc2CoAl4Si2", "space_group": "I4/mmm", "property": "orbital make-up of the electronic states", "method": {"name": "r²SCAN, with Löwdin's projections of the states", "program": "our DFT code", "known_error": "In our tests on 61 crystals, our DFT code and VASP agreed within 0.05 eV on a centre and 1 point on a share nine times in ten, but another choice of orbitals often changes a share by 10 to 60% of itself, and typically moves a centre by 0.1 eV, or by 0.3 for an early metal's d and 0.7 for a metal's p."}, "notes": ["Our DFT code projects the states on free atoms' orbitals, made orthogonal by Löwdin's method, and our own script averages over energy, so counts and shares are approximate.", "A shell's centre is the mean energy of the middle 80% of its filled states, over all its element's atoms, and its marks are the means around their 10% and 90% points. Its count includes its share of the bonds, so a formally empty shell has one too.", "Energies are from the Fermi level, and states are counted down to −12 eV, or −17 for Sc 3d, Al 3p and Si 3p. A shell may have gaps between its marks, so its centre is a mean and needn't be a level. Weight in a distant band can pull a mark far out, and the centre too.", "Densities of states are of both spins, and are converged to about 5%, except beside narrow peaks and in dips. Those at the Fermi level are averaged over about 0.1 eV, so beside a steep edge they take in its tail.", "The rest of the states lies in shells that aren't named, such as most elements' outer s, or in no orbital, as between the atoms. Most metals' empty p shells aren't projected on, so their neighbours' counts and shares take in part of that weight.", "The d shell of Sc is wide enough to take in part of the neighbours' states, so its weight in the filled states and at the Fermi level can be too high."], "values": {"filled_shells": {"Sc 3d": {"electrons_per_atom": 2.0, "centre_eV": -2.2, "lower_mark_eV": -6.0, "upper_mark_eV": -0.3}, "Co 3d": {"electrons_per_atom": 8.2, "centre_eV": -2.08, "lower_mark_eV": -3.6, "upper_mark_eV": -1.1}, "Al 3p": {"electrons_per_atom": 2.2, "centre_eV": -4.29, "lower_mark_eV": -9.0, "upper_mark_eV": -1.1}, "Si 3p": {"electrons_per_atom": 3.2, "centre_eV": -3.14, "lower_mark_eV": -6.1, "upper_mark_eV": -1.3}}, "states_at_the_fermi_level_per_eV_per_atom": 0.23, "mean_states_per_eV_per_atom_in_ranges_from_the_fermi_level": {"−1.5 to 0 eV": 0.39, "−0.3 to 0 eV": 0.28, "0 to 0.3 eV": 0.27, "0 to 1.5 eV": 0.44}, "shares_at_the_fermi_level_percent": {"Sc 3d": 49, "Al 3p": 18, "Co 3d": 14, "Si 3p": 10, "the rest": 10}, "states_at_the_fermi_level_per_eV_per_atom_of_its_element": {"Sc 3d": 0.51, "Co 3d": 0.29, "Al 3p": 0.095, "Si 3p": 0.11}}, "structure": {"cell": {"a": 3.982, "c": 18.627}, "sites": [["Sc", "4e", 0, 0, 0.1857], ["Co", "2a", 0, 0, 0], ["Al", "8g", 0, 0.5, 0.0694], ["Si", "4e", 0, 0, 0.333]], "relaxed_in": "r²SCAN", "starting_structure": "a calculated one, made by putting other elements into a structure from the Materials Project or the Crystallography Open Database and relaxing it with the learned potential PET-OMat"}, "ground_state": {"method": "r²SCAN", "program": "our DFT code", "energy_above_hull_meV_per_atom": 0, "magnetic_order": "none"}, "notes_on_the_results": {"notes": ["Within 1.5 eV of the Fermi level the density of states, per eV and atom and averaged over about 0.1 eV, is highest (0.89) at the lower end of that range. Within 1.5 eV of the Fermi level it is lowest (0.23) at −0.05 eV."]}, "run_times": {"this_property": ["Our DFT code, r²SCAN single point with density of states (9 atoms, 9×9×9 k-mesh, 17×17×17 k-mesh for the density of states): 16 s on 16 vCPUs (AMD EPYC)."]}}